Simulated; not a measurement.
{"formula": "ZnIn2S4", "space_group": "P-3m1", "property": "band gap under pressure", "method": {"name": "r²SCAN+rVV10, from cells of slightly less and more volume with the shape and atoms relaxed, at 0 K", "program": "dft", "known_error": "In our tests of r²SCAN on nine mostly stiff crystals without moments, the gap's dE/d ln V was on average 1.0 eV from the measured one and its dE/dP 7 meV per GPa, though a soft crystal's error per GPa can be many times that."}, "notes": ["Its molecules, chains or layers are only weakly bound to one another, so the modulus, and any slope per GPa, is rough."], "caution": "Some of these results are doubtful; see the notes after them.", "structure": {"cell": {"a": 3.883, "c": 24.777}, "sites": [["Zn", "2d", "1/3", "2/3", 0.0421], ["In", "2c", 0, 0, 0.2316], ["In", "2d", "1/3", "2/3", 0.6068], ["S", "2d", "1/3", "2/3", 0.1836], ["S", "2d", "1/3", "2/3", 0.4388], ["S", "2d", "1/3", "2/3", 0.703], ["S", "2d", "1/3", "2/3", 0.9384]], "relaxed_in": "r²SCAN+rVV10", "starting_structure": "a calculated one from the Materials Project"}, "values": {"gap_slope_with_pressure_meV_per_GPa": null, "gap_slope_with_log_volume_eV": null, "least_direct_gap_slope_with_log_volume_eV": -0.5, "hydrostatic_bulk_modulus_GPa": 33.8}, "ground_state": {"method": "r²SCAN+rVV10", "program": "dft", "energy_above_hull_meV_per_atom": 83, "band_gap_eV": 0.51, "magnetic_order": "none"}, "notes_on_the_results": {"notes": ["With 2% less and more volume (steps of 0.02 in ln V), and the shape and atoms relaxed, the pressure changes by +0.77 and −0.59 GPa, which is a bulk modulus of 33.8 GPa. Each 1% of volume changes a by 0.14% and c by 0.71%.", "The r²SCAN+rVV10 gap changes by −17 meV when squeezed and by 0 meV when stretched. Those make no single slope, as the top of the valence bands moves to another k-point when stretched. The squeezed side alone gives a dE/d ln V of 0.83 eV and the stretched side 0.01, and neither counts as a result.", "The least direct gap changes by +11 meV when squeezed and by −9 meV when stretched, so its dE/d ln V is −0.50 eV and its dE/dP is 14.9 meV per GPa.", "A slope of under 1 eV in the volume is within the method's error, so even its sign is unsure.", "The remaining notes are on the crystal's structure and ground state.", "The crystal's relaxation moved far from the starting structure.", "The crystal lies 83 meV per atom above another structure of this formula, one from the Materials Project in space group Fd-3m.", "At its size, the gap in r²SCAN+rVV10 is typically 20 to 40% too narrow, by our tests, and can be under half the real one."]}, "run_times": {"this_property": ["r²SCAN+rVV10 relaxation in a fixed cell, 7 runs (14 atoms, 144 k-points): from 8 s (1 step) to 18 s (5 steps) on 16 vCPUs (AMD EPYC), summing to 89 s.", "r²SCAN+rVV10 single point with band energies, 3 runs (14 atoms, 144 k-points): from 8 s (bands at 28 k-points) to 8 s (bands at 27 k-points) on 16 vCPUs (AMD EPYC), summing to 24 s.", "Together these used 30 vCPU-minutes."]}}